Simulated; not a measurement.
{"formula": "BeO", "space_group": "P6_3/m", "property": "spin–orbit splittings at the band edges", "method": {"name": "r²SCAN with spin–orbit coupling", "program": "dft", "known_error": "In our tests on 11 semiconductors with no atom heavier than tellurium, r²SCAN's split-off energies were typically 5% under the measured ones (in Carrier and Wei, arXiv:cond-mat/0403409), while its gaps are usually too narrow, and its spin splittings have had only one test against measurement (Sakano et al., arXiv:1205.3005)."}, "notes": ["The bands, and so the gap, were made self-consistent with spin–orbit coupling, with no atom moved.", "The crystal has an inversion, which with time reversal keeps every level twofold, so no band's spins are split.", "Coordinates of k are in the reciprocal axes of the conventional cell.", "The remaining notes are on the crystal's structure and ground state.", "The gap in r²SCAN is typically 20 to 30% too narrow, by our tests."], "caution": "The crystal's structure or ground state is in some doubt; see the notes after the results.", "structure": {"cell": {"a": 6.389, "c": 2.746}, "sites": [["Be", "6h", 0.0667, 0.4051, 0.25], ["O", "6h", 0.0907, 0.6866, 0.25]], "relaxed_in": "r²SCAN", "starting_structure": "a calculated one from the Alexandria database"}, "values": {"r²SCAN_gap_without_the_coupling_eV": 7.09, "r²SCAN_gap_with_the_coupling_eV": 7.09, "valence_top_at": "near k = (0.12, 0.33, 0)", "conduction_bottom_at": "Γ", "valence_spin_splitting_meV": 0, "valence_spin_splitting_coefficient_α_eV_Å": 0, "conduction_spin_splitting_meV": 0, "conduction_spin_splitting_coefficient_α_eV_Å": 0}, "measured": ["Measured on BeO (adamantine): band gap 10.5 eV (300 K).", "Measured on BeO (P63mc): band gap 10.6 eV.", "Measured on BeO (wurtzite, P63mc): band gap 10.6 eV."], "ground_state": {"method": "r²SCAN", "program": "dft", "energy_above_hull_meV_per_atom": 72, "magnetic_order": "none"}, "notes_on_the_results": {"notes": ["Without the coupling, neither edge is a threefold level that lies clear of the other bands, so no split-off energy is given.", "The remaining notes are on the crystal's structure and ground state.", "The crystal lies 72 meV per atom above another structure of this formula, a measured one (COD 9008861) in space group P6_3mc."]}, "run_times": {"this_property": ["r²SCAN+SOC single point with band energies (12 atoms, 144 k-points, with a search for the band edges over many further k-points): 8 s on 16 vCPUs (AMD EPYC)."]}}